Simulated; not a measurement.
{"formula": "TlPbFeBr5", "space_group": "C2/c", "property": "magnetic ground state among collinear orders", "method": {"name": "r²SCAN+U+rVV10 (U = 2.5 eV on Fe)", "program": "dft", "known_error": "On oxides and halides with a U in our tests, it told rightly whether a magnet has a net moment or is an antiferromagnet in 158 of 184, missed measured ordered moments by 0.3 μB on average, and gave an order to 10 of 11 that really have none. Its competing phases and elements may have used any of our builds. Put on one zero, their energies agreed within 0.13 meV per atom in nine of ten, but about one magnetic run in fifty ended in another state."}, "notes": ["The moments are spins alone, and a site's is that within a sphere whose radius is about 0.4 of its atom's shortest bond.", "A label such as Br3 counts that element's sites, in the structure's order.", "The values with spin–orbit coupling rest on a further run, with no atom moved and the spins started along c. All the others leave it out.", "In our tests on five chlorides and bromides, the gap in r²SCAN with a U was up to 1.5 eV too narrow.", "With spin–orbit coupling a gap in r²SCAN+U+rVV10 is usually too narrow, so it needn't be nearer the real one than the gap without."], "caution": "Some of these results are doubtful; see the notes after them.", "values": {"magnetic_order": "antiferromagnetic", "kind_of_order_is_decided_in_this_method": true, "net_moment_μB_per_formula_unit": 0.0, "site_moments_μB": {"Fe": [3.56, -3.56], "Br3": [0.03, -0.03]}, "with_spin_orbit": {"sizes_of_spin_moments_μB": {"Fe": 3.56}}, "without_it_on_the_same_k_points": {"sizes_of_spin_moments_μB": {"Fe": 3.56}}, "list_of_orders": [{"order": "spins opposed in half of the Fe–Fe pairs at 5.65 Å and none at 6.89 Å", "energy_meV_per_magnetic_atom": -0.7}, {"order": "the ground state's order (spins opposed in all of the Fe–Fe pairs at 5.65 Å and all at 6.89 Å)", "energy_meV_per_magnetic_atom": -0.6}, {"order": "spins opposed in all of the Fe–Fe pairs at 5.65 Å and half at 6.89 Å", "energy_meV_per_magnetic_atom": -0.5}, {"order": "spins opposed in none of the Fe–Fe pairs at 5.65 Å and all at 6.89 Å", "energy_meV_per_magnetic_atom": -0.5}, {"order": "parallel spins", "energy_meV_per_magnetic_atom": 0}]}, "structure": {"cell": {"a": 9.289, "b": 12.932, "c": 10.151, "beta": 113.3}, "sites": [["Tl", "4e", 0, 0.3568, 0.25], ["Pb", "4a", 0, 0, 0], ["Fe", "4e", 0, 0.6802, 0.25], ["Br", "4e", 0, 0.1107, 0.25], ["Br", "8f", 0.1302, 0.2091, 0.6332], ["Br", "8f", 0.1662, 0.4309, 0.9515]], "relaxed_in": "r²SCAN+U+rVV10 (U = 2.5 eV on Fe)", "starting_structure": "a calculated one from the Alexandria database"}, "ground_state": {"method": "r²SCAN+U+rVV10", "program": "dft", "energy_above_hull_meV_per_atom": 88}, "notes_on_the_results": {"notes": ["By their coarse meshes of k-points, the list's energies can be several meV off.", "The lowest orders that were compared lie within 1 meV per magnetic atom of each other, so in this method the crystal would order only below about 10 K, if at all, unless other pairs of spins couple more strongly.", "Spins are opposed in all of the Fe–Fe pairs at 5.65 Å and in all at 6.89 Å. The spins form alternating (001) layers, 4.7 Å apart.", "This is the lowest state found from ten collinear starts. The list's distances and energies, per Fe, are from rougher runs with fewer k-points, on the structure relaxed from parallel spins. With the full k-points, and relaxed only where that promised a gain, this state lies 0.7 meV per Fe below parallel spins. Relaxing this order promised next to no gain, so its structure is the one to which the parallel start relaxed. The order that is lowest in the list has no final run to set against this one, so the pattern of the opposed spins is in doubt. The list leaves out further states, from −0.4 up.", "The electrons with a U may settle in several states, and this is the lowest that a search found in this cell."]}}